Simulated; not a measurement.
{"formula": "BaRhIrO6", "space_group": "P312", "property": "lattice thermal conductivity", "of": {"temperature_K": 300}, "method": {"name": "the phonons' Boltzmann equation with three-phonon, four-phonon and isotope scattering but none by electrons, and wave-like tunnelling between branches, on forces from r²SCAN", "program": "The DFT code, phono3py 4.13 and FourPhonon 1.3, with our own scripts for the force constants", "known_error": "In our test on six metals, against the lattice's part in published calculations that have the electrons' scattering, three came within 15% and three were about 2 to 4 times too high, and four carbides and nitrides that we checked for their high values were 4 to 9 times too high."}, "notes": ["Rh and Ir are ordered here on sites with like surroundings, over which a real sample may mix them at random. The conductivity is the ordered model's. Scattering by disorder is left out, so the disordered alloy's may be several times lower, above all where it mixes unlike masses.", "The conductivity is a mean over directions, for the perfect lattice as it is at 0 K, whether or not that survives to this temperature.", "The force constants were fitted to the forces in 158 randomly displaced supercells, without the long-range forces of Born charges, which need a gap.", "In r²SCAN the crystal has no gap, or one of under 0.1 eV. Heat that electrons carry, which is most of a good metal's, is left out, and so is their scattering of phonons. In our test, InAs, InSb and black phosphorus, whose calculated gaps are under 0.1 eV, came within 13% of their measured conductivities. Cu, TiC and θ-TaN came within 15% of the lattice's part in published calculations that have that scattering, but W was 4 times as high. Al was about 2 to 3.5 times as high as published even without it. TiN, HfN, TaC and NbC, which were checked for their high values, were 4 to 9 times as high as published lattice parts.", "The strongest bonds set the cubic forces' share, which says little of a loosely held atom.", "The carriers' medians are weighted by the heat that each mode carries, and that of the free path needn't be the product of the other two. These medians follow whichever modes still carry the heat, so more scattering can raise them.", "The carriers' speed along a direction is only its part that way, and the figures that name no direction are of the mean.", "Branches are counted from the lowest at each wavevector.", "The phonons' mesh has 1,089 wavevectors, and a listed mode's share of the heat is that of all its equivalent wavevectors together. The modes nearest Γ also stand for the longer waves that the mesh misses, so their shares, and those of the lowest frequencies, depend on the mesh.", "Tunnelling between branches is in the conductivity, and is left out of the shares of the heat and of the medians.", "The heat capacity and the diffusivity too are the vibrations' alone.", "The supercells' electrons are smeared by 0.2 eV, which weakens any anomaly that comes from the Fermi surface.", "Wavevectors q are in the reciprocal axes of the conventional cell.", "The values leave out spin–orbit coupling."], "caution": "Some of these results are doubtful; see the notes after them.", "values": {"conductivity_W_per_m_K": 4.3, "conductivity_by_axis_W_per_m_K": {"a": 5.4, "b": 5.4, "c": 2.2}, "isotopically_pure_conductivity_W_per_m_K": 4.3, "conductivity_in_100_nm_grains_W_per_m_K": 3.5, "conductivity_by_axis_within_one_100_nm_grain_W_per_m_K": {"a": 4.5, "b": 4.5, "c": 1.6}, "frequency_below_which_heat_is_carried_in_100_nm_grains_cm-1": {"50%": 67, "90%": 252}, "percent_of_heat_by_the_lowest_three_branches_in_100_nm_grains": 54, "lattice_thermal_diffusivity_mm2_per_s": 2.0, "isochoric_heat_capacity_MJ_per_m3_K": 2.14, "heat_carriers": {"median_free_path_nm": 12, "median_speed_km_per_s": 2.3, "median_lifetime_ps": 6.0, "percent_of_heat_capacity_that_carries_half_the_heat": 4.6}, "heat_carriers_along_the_best_direction": {"median_speed_km_per_s": 1.8, "median_lifetime_ps": 5.3, "percent_of_heat_capacity_that_carries_half_the_heat": 3.1}, "heat_carriers_along_the_worst_direction": {"median_speed_km_per_s": 1.4, "median_lifetime_ps": 12, "percent_of_heat_capacity_that_carries_half_the_heat": 0.63}, "frequency_below_which_heat_is_carried_cm-1": {"50%": 57, "90%": 231}, "percent_of_heat_by_frequency_cm-1": {"0 to 50": 41, "50 to 100": 25, "100 to 150": 13, "150 to 200": 9, "200 to 250": 4, "250 to 300": 3, "300 to 350": 3, "over 350": 3}, "percent_of_heat_by_branch": {"1": 21, "2": 22, "3": 18, "4": 4, "5": 1, "6": 12, "7 to 27": 23}, "modes_that_carry_the_most_heat": [{"branch": 3, "at": "q = (1/11, 0, 0)", "equivalent_wavevectors": 6, "frequency_cm-1": 37, "speed_km_per_s": 5.2, "lifetime_ps": 27, "percent_of_heat": 5.3}, {"branch": 3, "at": "q = (1/11, 0, 1/9)", "equivalent_wavevectors": 12, "frequency_cm-1": 42, "speed_km_per_s": 4.8, "lifetime_ps": 12, "percent_of_heat": 3.6}, {"branch": 2, "at": "q = (1/11, 0, 1/9)", "equivalent_wavevectors": 12, "frequency_cm-1": 23, "speed_km_per_s": 2.3, "lifetime_ps": 42, "percent_of_heat": 2.9}, {"branch": 3, "at": "q = (0, 0, 1/9)", "equivalent_wavevectors": 2, "frequency_cm-1": 24, "speed_km_per_s": 3.5, "lifetime_ps": 70, "percent_of_heat": 2.3}, {"branch": 1, "at": "q = (1/11, 0, 1/9)", "equivalent_wavevectors": 12, "frequency_cm-1": 20, "speed_km_per_s": 2.7, "lifetime_ps": 14, "percent_of_heat": 1.3}, {"branch": 2, "at": "q = (1/11, 1/11, 0)", "equivalent_wavevectors": 6, "frequency_cm-1": 27, "speed_km_per_s": 2.4, "lifetime_ps": 36, "percent_of_heat": 1.2}, {"branch": 3, "at": "q = (1/11, 0, 2/9)", "equivalent_wavevectors": 12, "frequency_cm-1": 53, "speed_km_per_s": 3.5, "lifetime_ps": 8.6, "percent_of_heat": 1.0}, {"branch": 2, "at": "q = (1/11, 0, 2/9)", "equivalent_wavevectors": 12, "frequency_cm-1": 37, "speed_km_per_s": 2.2, "lifetime_ps": 18, "percent_of_heat": 0.9}], "heat_capacity_weighted_anharmonic_linewidth_percent_of_frequency": 1.7, "cubic_forces_at_classical_thermal_displacements_percent_of_harmonic": 16, "four_phonon_percent_of_heat_carrying_phonons_scattering": 10, "tunnelling_percent_of_conductivity": 4}, "structure": {"cell": {"a": 5.274, "c": 5.566}, "sites": [["Ba", "1a", 0, 0, 0], ["Rh", "1d", "1/3", "2/3", 0.5], ["Ir", "1f", "2/3", "1/3", 0.5], ["O", "6l", 0.3977, 0.0048, 0.6935]], "relaxed_in": "r²SCAN", "starting_structure": "a calculated one from the Alexandria database"}, "ground_state": {"method": "r²SCAN", "program": "dft", "energy_above_hull_meV_per_atom": 36, "magnetic_order": "none"}, "notes_on_the_results": {"notes": ["The conductivity would be 12% higher without four-phonon scattering, and 1% lower in the relaxation-time approximation.", "Our own correction for the longest sound waves, which phono3py's mesh samples poorly, gives 7% of the conductivity.", "The grains' walls are taken to scatter every phonon. The conductivity in grains includes 0.19 W/(m K) of tunnelling, which was calculated again with the walls' scattering added to the modes' widths. The values by axis within one grain include tunnelling.", "Tunnelling isn't calculated again for the mean values without four-phonon scattering and with one isotope of each element, but is held at 0.18 W/(m K).", "By the fitted force constants, the lowest optical mode at Γ is 86 cm⁻¹, moving the atoms mostly perpendicular to c, with 74% of its kinetic energy on Ba and 13% on Ir; and the lowest mode of the waves that double the cell, at L, is 22 cm⁻¹, moving the atoms mostly perpendicular to c, with 35% of its kinetic energy on Ba, 29% on Ir, 20% on O and 16% on Rh. Under 40 cm⁻¹ the fit can be off by tens of cm⁻¹, and can hide a weak instability. A mode can be low because its atoms are heavy, so these shares needn't show which atom is held most loosely.", "A separate calculation of its harmonic spectrum, by frozen waves, found no imaginary mode at its own wavevectors.", "The remaining notes are on the crystal's structure and ground state.", "Spin–orbit coupling takes the ground state's density of states at the Fermi level from 0.31 to 0.42 per eV per atom."]}, "run_times": {"this_property": ["Drawing of randomly displaced supercells: 2 s on 4 vCPUs (AMD EPYC).", "r²SCAN single point, 162 runs: from 10 s (27 atoms, 45 k-points) to 53 s (45 atoms, 80 k-points) on 16 vCPUs, summing to 55 min.", "phono3py and FourPhonon, phonon Boltzmann transport with three-phonon scattering and randomly sampled four-phonon processes, after a fit of force constants to given forces (9 atoms, 1,089 three-phonon q-points): 4.3 min on 16 vCPUs (AMD EPYC).", "Together these used 16 vCPU-hours."]}}